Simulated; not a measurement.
{"formula": "Sc3RuIn3Sn2", "space_group": "P-62m", "property": "electric field gradients and quadrupole couplings", "method": {"name": "r²SCAN", "program": "dft", "known_error": "In our tests on 74 crystals, 83 quadrupole couplings of various elements lay typically 10% from the measured ones, and within 25% four times in five, though small ones can be far off."}, "notes": ["The gradients are for atoms at rest. Vzz is the tensor's principal value of largest size. A coupling is the size of eQVzz/h, for the isotope's tabulated quadrupole moment Q (Stone, IAEA, INDC(NDS)-0833, 2021).", "Spin–orbit coupling is left out, which can move the gradients at and beside In and Sn. In our tests it moved some heavy elements' by next to nothing, and Bi's in Bi₂Se₃ by over half."], "caution": "Some of these results are doubtful; see the notes after them.", "values": {"sites": {"Sc": {"Vzz_1e21_V_per_m2": -2.07, "asymmetry": 0.35, "isotope": "45Sc", "quadrupole_coupling_size_MHz": 11.0, "highest_NQR_line_MHz": 2.33}, "Ru": {"Vzz_1e21_V_per_m2": 3.98, "asymmetry": 0.0, "isotope": "101Ru", "quadrupole_coupling_size_MHz": 44.3, "highest_NQR_line_MHz": 13.3}, "In": {"Vzz_1e21_V_per_m2": -16.6, "asymmetry": 0.16, "Vzz_axis": "along c", "isotope": "115In", "quadrupole_coupling_size_MHz": 310, "highest_NQR_line_MHz": 51.5}, "Sn": {"Vzz_1e21_V_per_m2": -8.98, "asymmetry": 0.0}}}, "structure": {"cell": {"a": 7.382, "c": 4.229}, "sites": [["Sc", "3f", 0.3809, 0, 0], ["Ru", "1a", 0, 0, 0], ["In", "3g", 0.7611, 0, 0.5], ["Sn", "2d", "1/3", "2/3", 0.5]], "relaxed_in": "r²SCAN", "starting_structure": "a guess, made by putting other elements into a known structure and scaling its cell"}, "ground_state": {"method": "r²SCAN", "program": "dft", "energy_above_hull_meV_per_atom": 43, "magnetic_order": "none"}, "notes_on_the_results": {"notes": ["By Löwdin's projections, In's p orbital along the axis of Vzz holds 0.96 electrons, and the two across it 0.68 each on average. These counts move charge from anions to cations, so they compare only between sites with like neighbours, and to about 0.03 electron. In our tests such counts followed large changes of a gradient, but not always those of about 10%.", "At Sc, Ru and Sn, a coarser mesh of k-points may change the gradient by up to a quarter, or by 0.04 × 10²¹ V/m² where it is small."]}, "run_times": {"this_property": ["r²SCAN single point with electric field gradients (9 atoms, 2,299 k-points): 21 s on 16 vCPUs (AMD EPYC).", "r²SCAN single point with electric field gradients (9 atoms, 1,215 k-points): 33 s on 4 vCPUs (AMD EPYC).", "r²SCAN single point (9 atoms, 588 k-points): 39 s on 4 vCPUs (Intel Xeon).", "Together these used 10 vCPU-minutes."]}}